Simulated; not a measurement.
{"formula": "Rb2SnAs2", "space_group": "Ibam", "property": "electric field gradients and quadrupole couplings", "method": {"name": "r²SCAN+rVV10", "program": "dft", "known_error": "In our tests on 74 crystals, 83 quadrupole couplings of various elements lay typically 10% from the measured ones, and within 25% four times in five, though small ones can be far off."}, "notes": ["The gradients are for atoms at rest. Vzz is the tensor's principal value of largest size. A coupling is the size of eQVzz/h, for the isotope's tabulated quadrupole moment Q (Stone, IAEA, INDC(NDS)-0833, 2021).", "Spin–orbit coupling is left out, which can move the gradients at and beside Sn. In our tests it moved some heavy elements' by next to nothing, and Bi's in Bi₂Se₃ by over half.", "The remaining notes are on the crystal's structure and ground state.", "The gap in r²SCAN+rVV10 is typically 20 to 30% too narrow, by our tests."], "structure": {"cell": {"a": 7.422, "b": 14.014, "c": 6.904}, "sites": [["Rb", "8j", 0.1599, 0.3548, 0], ["Sn", "4a", 0, 0, 0.25], ["As", "8j", 0.1826, 0.104, 0]], "relaxed_in": "r²SCAN+rVV10", "starting_structure": "a measured one from the Crystallography Open Database"}, "values": {"sites": {"Rb": {"Vzz_1e21_V_per_m2": 4.49, "asymmetry": 0.74, "isotope": "87Rb", "quadrupole_coupling_size_MHz": 14.5, "highest_NQR_line_MHz": 7.88}, "Sn": {"Vzz_1e21_V_per_m2": -0.51, "asymmetry": 0.56}, "As": {"Vzz_1e21_V_per_m2": -20.9, "asymmetry": 0.59, "Vzz_axis": "at 89° to its shortest bond (to Sn)", "isotope": "75As", "quadrupole_coupling_size_MHz": 157, "highest_NQR_line_MHz": 83.1}}}, "ground_state": {"method": "r²SCAN+rVV10", "program": "dft", "energy_above_hull_meV_per_atom": 0, "magnetic_order": "none"}, "notes_on_the_results": {"notes": ["By Löwdin's projections, As's p orbital along the axis of Vzz holds 1.69 electrons, and the two across it 1.22 each on average. These counts move charge from anions to cations, so they compare only between sites with like neighbours, and to about 0.03 electron. In our tests such counts followed large changes of a gradient, but not always those of about 10%."]}, "run_times": {"this_property": ["r²SCAN+rVV10 single point with electric field gradients (10 atoms, 135 k-points): 24 s on 4 vCPUs (AMD EPYC).", "r²SCAN+rVV10 single point (10 atoms, 135 k-points): 30 s on 4 vCPUs (AMD EPYC).", "Together these used 3.6 vCPU-minutes."]}}